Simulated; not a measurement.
{"formula": "Au4GaSn", "space_group": "C2/m", "property": "relaxed structure and formation energy", "method": {"name": "r²SCAN", "program": "dft", "known_error": "On alloys and other crystals with few anions or none in our tests, it missed measured formation enthalpies by 0.05 eV per atom and volumes by 1.5% on average. Its competing phases and elements may have used any of our builds. Put on one zero, their energies agreed within 0.13 meV per atom in nine of ten, but about one magnetic run in fifty ended in another state."}, "notes": ["A learned potential took the relaxation's first steps, and DFT finished it. No distortion of lower symmetry was looked for, except any that an order of spins or orbitals brings, so the crystal may be unstable against one.", "The values with spin–orbit coupling rest on a further run, with no atom moved. All the others leave it out.", "The hull is built from a list of measured and predicted phases of these elements, in the same method. Most of those were relaxed by a learned potential and then loosely by DFT, which in a few left the potential's cell as it was.", "In our tests the cohesive energies of 22 transition metals missed by 0.4 eV per atom on average, and a compound carries its elements' errors in proportion.", "The states at the Fermi level are averaged over about 0.1 eV.", "A label such as Au1 counts that element's sites, in the structure's order.", "The formation energy is relative to fcc Au, α-Ga and grey Sn.", "Our list of phases has no other structure of this formula, so none was compared.", "r²SCAN puts grey tin, the reference for Sn, about 0.1 eV per atom too far below white tin, the metal (against the real difference in Mehl et al., arXiv:2010.07168). So a metal's formation energy can be about 0.1 eV too high for each Sn atom, as our fit to measured intermetallics also finds, with a wide scatter. That changes its energy above the hull only where elemental Sn is a competing phase."], "structure": {"cell": {"a": 5.21, "b": 5.33, "c": 8.201, "beta": 93.53}, "sites": [["Au", "4i", 0.0337, 0, 0.6782], ["Au", "4i", 0.4491, 0, 0.1601], ["Ga", "2a", 0, 0, 0], ["Sn", "2d", 0, 0.5, 0.5]], "relaxed_in": "r²SCAN", "before_relaxation": {"source": "a calculated one from the Alexandria database", "space_group": "C2/m", "cell": {"a": 5.25, "b": 5.283, "c": 8.421, "beta": 92.8}, "sites": [["Au", "4i", 0.0292, 0, 0.6783], ["Au", "4i", 0.4541, 0, 0.1598], ["Ga", "2a", 0, 0, 0], ["Sn", "2d", 0, 0.5, 0.5]]}}, "values": {"formation_energy_eV_per_atom": -0.061, "energy_above_hull_meV_per_atom": 61, "cohesive_energy_eV_per_atom": 3.36, "band_gap_eV": 0.0, "states_at_fermi_level_per_eV_per_atom": 0.29, "unenhanced_sommerfeld_coefficient_mJ_per_K2_per_mol_of_atoms": 0.69, "density_g_per_cm3": 14.27, "volume_Å3_per_atom": 18.94, "magnetic_order": "none", "formation_energy_with_spin_orbit_eV_per_atom": -0.058, "band_gap_with_spin_orbit_eV": 0.0, "states_at_fermi_level_with_spin_orbit_per_eV_per_atom": 0.3, "dimensions_of_bonding": 3, "is_polar": false, "nearest_neighbours_Å": {"Au–Ga": 2.61, "Au–Sn": 2.78}, "neighbours": {"Au1": "1 Ga at 2.66 Å, 4 Sn (1 at 2.91, 2 at 3.04 and 1 at 3.06 Å) and 5 Au at 2.91 to 2.98 Å", "Au2": "4 Ga (1 at 2.61, 2 at 2.99 and 1 at 3.23 Å), 5 Au at 2.71 to 2.98 Å and 1 Sn at 2.78 Å", "Ga": "10 Au (4 at 2.61 to 2.66 and 6 at 2.99 to 3.23 Å)", "Sn": "10 Au at 2.78 to 3.06 Å"}, "shortest_distances_of_other_pairs_Å": {"Ga–Ga": 3.73, "Sn–Sn": 3.73}, "lowest_mixture_of_other_formulas": [{"formula": "Au3Ga2", "space_group": "Pnma", "share_of_atoms": 0.417, "formation_energy_eV_per_atom": -0.187, "structure_is_from": "Alexandria"}, {"formula": "AuSn", "space_group": "P6_3/mmc", "share_of_atoms": 0.333, "formation_energy_eV_per_atom": -0.13, "structure_is_from": "the Materials Project"}, {"formula": "Au", "share_of_atoms": 0.25}], "energy_above_that_mixture_meV_per_atom": 61}, "notes_on_the_results": {"notes": ["No lower state came from starting with parallel spins."]}, "run_times": {"relaxation_and_ground_state": ["The learned potential PET-MAD, first guess at the structure, which DFT may not use (6 atoms): 11 s on 4 vCPUs (AMD EPYC).", "r²SCAN single point, 5 runs (6 atoms): from 15 s (96 k-points, spin-polarised) to 67 s (800 k-points) on 4 vCPUs (AMD EPYC), summing to 2.9 min.", "r²SCAN relaxation, 2 runs (6 atoms): 13 s (384 k-points, 8 steps) and 16 s (800 k-points, 6 steps) on 16 vCPUs (AMD EPYC).", "r²SCAN single point with band energies (6 atoms, 432 k-points, bands at 536 k-points): 13 s on 16 vCPUs (AMD EPYC).", "r²SCAN single point with density of states (6 atoms, 180 k-points, 1,440-point k-mesh for the density of states): 8 s on 16 vCPUs (AMD EPYC).", "r²SCAN+SOC single point with density of states (6 atoms, 180 k-points, 1,440-point k-mesh for the density of states): 27 s on 16 vCPUs (AMD EPYC).", "Together these used 33 vCPU-minutes."]}}